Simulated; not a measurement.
{"material": "amorphous SiO₂/largely crystalline HfO₂ with an oxide layer of 50% Ba and 50% Ga", "family": "dipole layers between amorphous silica and largely crystalline hafnia", "design": {"dopant": "Ga", "codopant": "Ba", "share": 50}, "added_cations_1e14_per_cm2": {"Ba": 3.63, "Ga": 3.63}, "method": "Learned potentials made this structure. NEP89 quenched the two films, and PET-MAD relaxed them, and then, with every mass set to 25 u, melted the middle of the stack at 5000 K, held it at 3200 K for 4.5 ps, cooled it to 1400 K in 9 ps and then to 100 K, and relaxed it. r²SCAN at 500 eV (PAW, Γ point, dipole correction) then relaxed it for up to 12 steps, towards 0.12 eV/Å. Atoms tagged 0 stayed where the potentials put them, and those tagged 2 moved as one body. The undoped stacks' and crystalline oxides' values were calculated beforehand in the DFT code, with the same PAW files. A threshold shift is the vacuum step of a blank, which is the same stack with a layer of HfO₂, less this stack's.", "check_against_measurements": "This method missed its check: for six elements, differences between mean shifts were 0.32 V off, where 0.25 was allowed and predicting no change gives 0.44. That supports a large change's direction, and not its size. The other quantities are unchecked. No measured shift was compared for Ba. No measured shift was compared for Ga.", "limits": "There is no silicon channel, gate metal or fixed charge, and the layer was put at the interface by hand. The potentials have no explicit long-range electrostatics. PET-MAD's energies favour large dipoles more than r²SCAN's do, so it probably exaggerates differences between layers. The slab's free faces can set its gap. The melt's height is fixed by an assumed volume for each oxide, which the added thickness mostly repeats.", "note": "This is one small glass. Its step scatters from glass to glass by 0.6 to 1.2 V, depending on the layer, so only the mean of many is a prediction. A state's shares are as the DFT code divides it among the atoms, and another division would give other shares.", "zero_of_the_shifts": "The blank only adds HfO₂ to HfO₂, which should shift nothing, yet its vacuum step lies 0.26 ± 0.05 V from that of the stack with no layer, for an unknown cause. So the zero of these shifts is unsure by about that much, and those from the blank were mostly more negative than the measured ones.", "threshold_shift_of_all_cells_V": {"mean": -0.695, "standard_error": 0.082, "cells": 128, "mean_from_the_stack_with_no_layer": -0.43}, "r2SCAN": {"vacuum_step_hafnia_less_silica_eV": -0.169, "slab_gap_eV": 3.863, "highest_filled_state_shares": {"Si": 0.0, "O": 0.95, "Hf": 0.01, "Ba": 0.0, "Ga": 0.03}, "lowest_empty_state_shares": {"Si": 0.11, "O": 0.62, "Hf": 0.06, "Ba": 0.13, "Ga": 0.07}, "threshold_shift_V": -0.792, "largest_force_left_eV_per_angstrom": 0.076, "dopants": {"Ba": {"effective_coordination_number": 5.15, "oxygen_bond_angstrom": 2.754, "share_of_its_oxygens_on_Si": 0.72, "share_of_its_oxygens_on_Hf": 0.28}, "Ga": {"effective_coordination_number": 3.97, "oxygen_bond_angstrom": 1.868, "share_of_its_oxygens_on_Si": 0.29, "share_of_its_oxygens_on_Hf": 0.57}}, "Si_O_Si_bridges": 43, "oxygens_on_one_Si": 10, "O_O_bonds": 0}, "structure_from_the_learned_potentials": {"cell_angstrom": [10.5, 10.5, 29.0], "elements": "Si O Si O O Si Si O Si O O O O Si O Si O O O O Si O Si O O Si Si Si O O O O Si O O Si O O O Si O O O Si O Si O O O O O O O Si Si O O O O O O O Si Si Si O Si O O Si O O Hf Hf Hf Hf Hf O O O Hf Hf O Hf Hf O O O O O O Hf O O O O O O Hf Hf O Hf O O O O O O Hf O O O Hf O Hf O Hf Hf O O O O O Hf O Hf O O O O O Hf Hf O Hf Hf O O O O O O O O O O Ba Ga Ga O O O O O Ba O O O Ga Ba Ba Ga", "tags": "111100101001000000000101111000010101001010100010101100110001111111110011222122222111221121121212111112121112121222121121221212121221122121112122111111111111111111", "positions_angstrom": [[7.942, 5.224, 8.699], [9.34, 4.238, 19.726], [0.764, 5.551, 13.146], [10.008, 4.783, 12.316], [0.617, 8.298, 5.699], [5.634, 7.336, 8.379], [4.635, 7.798, 11.388], [6.863, 6.361, 8.829], [8.608, 5.431, 11.668], [8.092, 10.269, 7.775], [0.619, 5.64, 5.835], [4.978, 7.923, 9.76], [3.835, 1.949, 5.209], [0.667, 4.243, 6.665], [4.625, 6.351, 7.553], [8.202, 0.136, 6.181], [4.425, 3.103, 7.45], [7.179, 9.641, 5.369], [0.771, 4.534, 8.263], [8.822, 2.155, 8.409], [4.677, 1.736, 8.288], [4.167, 6.238, 11.599], [8.435, 2.931, 7.042], [1.014, 0.933, 10.003], [5.868, 8.284, 12.278], [4.308, 0.443, 15.362], [3.774, 5.396, 12.935], [1.352, 7.004, 6.295], [7.817, 1.752, 6.058], [5.42, 7.312, 5.207], [9.778, 3.491, 6.342], [8.029, 0.617, 10.362], [3.579, 0.453, 5.852], [2.204, 4.828, 12.795], [2.006, 3.444, 6.232], [2.672, 0.803, 10.24], [9.753, 10.49, 5.7], [1.272, 7.04, 7.928], [0.212, 8.851, 10.376], [5.799, 8.831, 5.774], [5.508, 9.865, 15.698], [2.869, 7.014, 5.746], [2.986, 0.821, 11.806], [7.788, 0.97, 8.824], [6.238, 1.427, 8.612], [0.658, 9.84, 6.197], [9.274, 6.051, 8.242], [2.009, 0.063, 5.642], [0.727, 7.133, 12.615], [0.725, 9.852, 7.806], [7.407, 5.246, 12.748], [3.711, 6.434, 14.164], [3.978, 0.544, 7.43], [3.627, 3.347, 6.054], [2.763, 9.974, 12.786], [2.659, 9.811, 9.555], [5.976, 8.555, 7.366], [4.214, 4.76, 5.456], [7.401, 4.099, 7.565], [8.936, 7.028, 11.415], [4.148, 4.302, 19.898], [3.811, 1.797, 9.668], [0.01, 7.445, 11.185], [0.326, 6.0, 8.708], [6.598, 3.872, 13.344], [3.9, 10.334, 13.884], [1.03, 9.849, 9.369], [8.273, 4.686, 10.234], [4.566, 9.791, 5.291], [4.319, 6.324, 5.951], [4.984, 4.271, 13.144], [0.604, 6.263, 10.25], [6.91, 4.404, 22.261], [9.497, 2.651, 23.36], [4.246, 9.654, 23.352], [2.626, 4.29, 18.473], [9.499, 9.651, 23.357], [8.35, 0.905, 23.785], [5.5, 6.152, 21.776], [2.779, 6.153, 21.972], [1.663, 4.404, 22.263], [5.127, 6.146, 19.71], [3.541, 6.118, 18.302], [0.012, 2.56, 19.677], [9.496, 6.15, 23.359], [5.541, 4.407, 23.736], [2.536, 7.558, 16.447], [9.06, 3.647, 17.036], [0.29, 7.906, 23.726], [4.193, 7.943, 19.903], [7.164, 2.602, 12.562], [1.663, 7.905, 22.256], [1.266, 9.695, 18.081], [8.349, 4.404, 23.787], [6.676, 7.91, 20.142], [0.29, 4.4, 23.733], [4.104, 1.005, 19.764], [4.999, 5.132, 16.1], [2.741, 8.052, 18.418], [2.727, 0.906, 18.227], [6.565, 0.989, 20.191], [6.912, 7.899, 22.257], [1.392, 4.389, 20.14], [2.776, 2.656, 21.976], [6.424, 3.094, 17.813], [6.756, 9.696, 18.221], [1.382, 7.73, 19.974], [0.252, 2.646, 21.778], [5.367, 2.616, 19.613], [8.031, 6.15, 21.966], [8.964, 6.194, 18.133], [5.497, 2.662, 21.776], [6.913, 0.904, 22.258], [2.776, 9.655, 21.964], [0.047, 9.811, 19.683], [5.539, 0.906, 23.724], [0.419, 4.173, 16.159], [5.356, 9.784, 19.68], [8.35, 7.897, 23.785], [8.056, 8.457, 16.382], [8.025, 2.656, 21.971], [3.1, 7.908, 23.783], [9.46, 0.916, 19.353], [4.247, 2.656, 23.362], [3.891, 9.679, 18.196], [1.66, 0.904, 22.258], [3.895, 2.684, 17.901], [3.1, 0.902, 23.783], [6.676, 4.389, 20.131], [0.248, 9.655, 21.772], [5.54, 7.904, 23.728], [7.755, 7.844, 18.366], [7.786, 4.549, 18.406], [3.099, 4.407, 23.793], [4.248, 6.155, 23.362], [10.46, 6.091, 19.555], [5.499, 9.65, 21.769], [10.141, 2.887, 14.789], [7.028, 3.731, 14.929], [9.4, 8.184, 19.492], [0.255, 6.149, 21.779], [2.42, 4.338, 16.266], [0.29, 0.899, 23.732], [8.023, 9.651, 21.975], [0.884, 5.476, 17.905], [6.467, 6.205, 18.171], [5.941, 0.47, 11.914], [8.444, 2.623, 15.568], [5.206, 3.347, 16.357], [3.347, 8.741, 11.868], [0.427, 5.611, 14.722], [1.262, 9.939, 13.274], [4.985, 1.911, 15.246], [2.941, 0.539, 16.224], [9.777, 1.81, 12.166], [1.456, 0.944, 20.103], [8.228, 0.84, 15.654], [1.206, 2.643, 18.019], [3.343, 5.952, 15.96], [6.219, 7.282, 14.685], [0.556, 8.944, 15.498], [7.169, 10.131, 16.454]]}, "structure_after_r2SCAN": {"cell_angstrom": [10.5, 10.5, 29.0], "elements": "Si O Si O O Si Si O Si O O O O Si O Si O O O O Si O Si O O Si Si Si O O O O Si O O Si O O O Si O O O Si O Si O O O O O O O Si Si O O O O O O O Si Si Si O Si O O Si O O Hf Hf Hf Hf Hf O O O Hf Hf O Hf Hf O O O O O O Hf O O O O O O Hf Hf O Hf O O O O O O Hf O O O Hf O Hf O Hf Hf O O O O O Hf O Hf O O O O O Hf Hf O Hf Hf O O O O O O O O O O Ba Ga Ga O O O O O Ba O O O Ga Ba Ba Ga", "tags": "111100101001000000000101111000010101001010100010101100110001111111110011222122222111221121121212111112121112121222121121221212121221122121112122111111111111111111", "positions_angstrom": [[7.948, 5.234, 8.677], [9.409, 4.054, 19.503], [0.814, 5.429, 13.053], [10.028, 4.711, 12.238], [0.617, 8.298, 5.699], [5.634, 7.336, 8.379], [4.613, 7.677, 11.334], [6.863, 6.361, 8.829], [8.64, 5.389, 11.623], [8.092, 10.269, 7.775], [0.619, 5.64, 5.835], [4.972, 7.925, 9.732], [3.835, 1.949, 5.209], [0.667, 4.243, 6.665], [4.625, 6.351, 7.553], [8.202, 0.136, 6.181], [4.425, 3.103, 7.45], [7.179, 9.641, 5.369], [0.771, 4.534, 8.263], [8.822, 2.155, 8.409], [4.677, 1.736, 8.288], [4.198, 6.091, 11.429], [8.435, 2.931, 7.042], [1.053, 0.891, 10.002], [5.828, 8.144, 12.252], [4.368, 0.246, 15.192], [3.806, 5.243, 12.762], [1.352, 7.004, 6.295], [7.817, 1.752, 6.058], [5.42, 7.312, 5.207], [9.778, 3.491, 6.342], [8.04, 0.557, 10.337], [3.579, 0.453, 5.852], [2.224, 4.696, 12.619], [2.006, 3.444, 6.232], [2.713, 0.749, 10.214], [9.753, 10.49, 5.7], [1.272, 7.04, 7.928], [0.236, 8.81, 10.357], [5.799, 8.831, 5.774], [5.597, 9.7, 15.501], [2.869, 7.014, 5.746], [3.085, 0.673, 11.758], [7.788, 0.97, 8.824], [6.238, 1.427, 8.612], [0.658, 9.84, 6.197], [9.277, 6.067, 8.208], [2.009, 0.063, 5.642], [0.765, 7.041, 12.602], [0.725, 9.852, 7.806], [7.418, 5.186, 12.668], [3.742, 6.272, 13.991], [3.978, 0.544, 7.43], [3.627, 3.347, 6.054], [2.756, 9.808, 12.681], [2.685, 9.769, 9.5], [5.976, 8.555, 7.366], [4.214, 4.76, 5.456], [7.401, 4.099, 7.565], [8.97, 6.996, 11.417], [4.232, 4.112, 19.678], [3.794, 1.8, 9.649], [0.047, 7.409, 11.185], [0.322, 5.998, 8.699], [6.635, 3.768, 13.189], [3.912, 10.066, 13.772], [1.055, 9.815, 9.362], [8.309, 4.674, 10.181], [4.566, 9.791, 5.291], [4.319, 6.324, 5.951], [5.016, 4.118, 12.963], [0.622, 6.233, 10.234], [6.991, 4.214, 22.022], [9.578, 2.461, 23.121], [4.328, 9.463, 23.114], [2.72, 4.106, 18.274], [9.58, 9.461, 23.118], [8.431, 0.714, 23.546], [5.582, 5.962, 21.538], [2.86, 5.963, 21.733], [1.744, 4.214, 22.025], [5.218, 5.96, 19.474], [3.627, 5.924, 18.078], [0.07, 2.379, 19.447], [9.577, 5.96, 23.12], [5.622, 4.217, 23.497], [2.617, 7.369, 16.254], [9.137, 3.42, 16.854], [0.371, 7.716, 23.487], [4.276, 7.75, 19.68], [7.23, 2.543, 12.368], [1.744, 7.714, 22.017], [1.348, 9.496, 17.86], [8.43, 4.214, 23.549], [6.765, 7.714, 19.896], [0.371, 4.209, 23.495], [4.174, 0.818, 19.556], [5.05, 4.923, 15.877], [2.822, 7.871, 18.214], [2.792, 0.711, 18.035], [6.646, 0.8, 19.941], [6.993, 7.709, 22.019], [1.468, 4.186, 19.907], [2.857, 2.466, 21.737], [6.495, 2.899, 17.582], [6.841, 9.5, 17.985], [1.462, 7.537, 19.75], [0.333, 2.456, 21.539], [5.45, 2.418, 19.391], [8.112, 5.96, 21.727], [9.043, 5.999, 17.905], [5.578, 2.472, 21.538], [6.994, 0.714, 22.019], [2.857, 9.464, 21.726], [0.121, 9.63, 19.454], [5.62, 0.715, 23.486], [0.518, 3.927, 16.011], [5.44, 9.599, 19.448], [8.431, 7.707, 23.546], [8.191, 8.301, 16.158], [8.107, 2.466, 21.732], [3.181, 7.718, 23.544], [9.543, 0.728, 19.092], [4.328, 2.465, 23.123], [3.974, 9.497, 17.979], [1.742, 0.714, 22.019], [3.974, 2.487, 17.683], [3.181, 0.712, 23.545], [6.753, 4.214, 19.888], [0.33, 9.465, 21.533], [5.622, 7.714, 23.49], [7.848, 7.655, 18.137], [7.855, 4.366, 18.178], [3.18, 4.217, 23.554], [4.329, 5.964, 23.123], [10.534, 5.897, 19.333], [5.58, 9.46, 21.53], [10.189, 2.723, 14.583], [7.082, 3.584, 14.762], [9.489, 8.0, 19.248], [0.337, 5.959, 21.54], [2.512, 4.125, 16.064], [0.371, 0.709, 23.493], [8.104, 9.461, 21.737], [0.965, 5.281, 17.693], [6.543, 6.035, 17.906], [6.025, 0.326, 12.012], [8.491, 2.465, 15.369], [5.23, 3.14, 16.159], [3.273, 8.547, 11.771], [0.512, 5.448, 14.629], [1.242, 9.83, 13.126], [5.029, 1.72, 15.001], [3.01, 0.373, 16.047], [9.823, 1.737, 12.088], [1.521, 0.765, 19.862], [8.229, 0.684, 15.341], [1.266, 2.474, 17.775], [3.396, 5.754, 15.777], [6.263, 7.058, 14.613], [0.59, 8.619, 15.308], [7.266, 9.956, 16.236]]}, "run_times": ["melt and quench of 2 cells with the learned potential PET-MAD, 64 runs (162 atoms): 2,363 to 5,085 s each on 4 vCPUs (AMD EPYC, Intel Xeon).", "r²SCAN relaxation, 128 runs (162 atoms): 105 to 721 s each on 16 vCPUs (AMD EPYC, Intel Xeon).", "HSE06 single point, 4 runs (162 atoms): 420 to 1,134 s each on 16 vCPUs (AMD EPYC, Intel Xeon)."]}